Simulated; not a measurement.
{"formula": "Sc2O3", "space_group": "Ia-3", "property": "the electronic and static permittivities, Born charges and optical vibrations at Γ", "method": {"name": "the dielectric response, starting from the crystal as relaxed in revPBE", "program": "our DFT code", "run_in": "revPBE", "as_run": ["Our DFT code calculated the response to a field and the vibrations at Γ by perturbation theory in revPBE, for the relaxed crystal."], "by_quantity": ["birefringence: revPBE, of the electrons alone, at long wavelengths; in size", "refractive index: revPBE, of the electrons alone, at long wavelengths"], "in_general": "Perturbation theory gives the electronic permittivity and, except in most magnets, the Born charges. Where it can't take the ground state's functional, another stands in. Harmonic vibrations give the ions' part. Against measurements, r²SCAN's electronic permittivity was typically 5% off (HSE06's 2%), at worst 31% high or 66% low, and the top frequency 3%. Across 120 crystals, r²SCAN's static permittivity was typically 4% off below 20, and 21% above. Our DFT code gives the electrons' response and force constants. A repeat uses VASP. Our own scripts take slopes where runs give only forces or Berry phases, impose symmetry and sum rules, find the modes, and apply Gonze and Lee's formulas."}, "notes": ["Our DFT code calculated the response to a field and the vibrations at Γ by perturbation theory in revPBE, for the relaxed crystal."], "values": {"electronic_permittivity": 4.57, "static_permittivity": 19.1, "refractive_index": 2.139, "birefringence": 0, "lowest_optical_vibration_at_Γ_in_cm⁻¹": 158, "highest_vibration_at_Γ_without_the_longitudinal_shift_in_cm⁻¹": 626, "highest_vibration_at_Γ_with_the_longitudinal_shift_in_cm⁻¹": 673}, "structure": {"cell": {"a": 9.956}, "sites": [["Sc", "8a", 0, 0, 0], ["Sc", "24d", 0.2862, 0, 0.25], ["O", "48e", 0.0955, 0.1413, 0.6313]], "relaxed_in": "revPBE", "starting_structure": "a measured one from the Crystallography Open Database"}, "notes_on_the_results": {"notes": ["Electronic permittivity ε∞, with the ions held: 4.57. Well below the gap and above the vibrations, the mean gives a refractive index of 2.139.", "Born charges in e, as means over directions: Sc1 +3.90 (principal values +2.88, +4.41 and +4.41), Sc2 +3.75 (principal values +3.35, +3.58 and +4.33), O −2.53 (principal values −3.05, −2.33 and −2.20).", "Static permittivity, with the ions free and the cell held: 19.1. Of the 14.6 that the ions add to the mean, 6.05 comes from the vibration at 318 cm⁻¹ (kinetic energy 79% O and 21% Sc), 2.79 from that at 367 cm⁻¹ (73% O and 27% Sc) and 1.90 from that at 277 cm⁻¹ (62% O and 38% Sc). The lowest vibration that adds 0.1 or more is at 212 cm⁻¹ (93% Sc), and adds 0.14. The polar vibrations' mean frequency, weighted by what each adds and taken over inverse squares, is 307 cm⁻¹.", "Optical vibrations at Γ, without the longitudinal shift, run from 158 to 626 cm⁻¹, and number 117. The lowest one's kinetic energy is 90% Sc, and the highest one's 90% O and 10% Sc. With the field that a long polar wave brings, the highest frequency in any direction is 673 cm⁻¹, and that vibration's kinetic energy is 70% O and 30% Sc."]}, "run_times": {"this_calculation": ["Our DFT code, revPBE DFPT Γ-point phonons, permittivity and Born charges with their ground state (40 atoms, 3×3×3 k-mesh): 5.1 min on 16 vCPUs (AMD EPYC)."]}}